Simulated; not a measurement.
{"formula": "RbLiZrS3", "space_group": "Cmcm", "property": "spin–orbit splittings at the band edges", "method": {"name": "r²SCAN with spin–orbit coupling", "program": "dft", "known_error": "In our tests on 11 semiconductors with no atom heavier than tellurium, r²SCAN's split-off energies were typically 5% under the measured ones (in Carrier and Wei, arXiv:cond-mat/0403409), while its gaps are usually too narrow, and its spin splittings have had only one test against measurement (Sakano et al., arXiv:1205.3005)."}, "notes": ["The bands, and so the gap, were made self-consistent with spin–orbit coupling, with no atom moved.", "The crystal has an inversion, which with time reversal keeps every level twofold, so no band's spins are split.", "Coordinates of k are in the reciprocal axes of the conventional cell.", "The remaining notes are on the crystal's structure and ground state.", "The gap in r²SCAN is typically 20 to 30% too narrow, by our tests."], "values": {"r²SCAN_gap_without_the_coupling_eV": 1.66, "r²SCAN_gap_with_the_coupling_eV": 1.65, "valence_top_at": "Γ", "conduction_bottom_at": "near k = (0.5, 0, 0)", "valence_spin_splitting_meV": 0, "valence_spin_splitting_coefficient_α_eV_Å": 0, "conduction_spin_splitting_meV": 0, "conduction_spin_splitting_coefficient_α_eV_Å": 0}, "structure": {"cell": {"a": 3.826, "b": 14.48, "c": 10.042}, "sites": [["Rb", "4c", 0, 0.2624, 0.25], ["Li", "4c", 0, 0.5423, 0.25], ["Zr", "4a", 0, 0, 0], ["S", "4c", 0, 0.9512, 0.25], ["S", "8f", 0, 0.383, 0.5447]], "relaxed_in": "r²SCAN", "starting_structure": "a calculated one from the Open Quantum Materials Database"}, "ground_state": {"method": "r²SCAN", "program": "dft", "energy_above_hull_meV_per_atom": 0, "magnetic_order": "none"}, "notes_on_the_results": {"notes": ["Without the coupling, neither edge is a threefold level that lies clear of the other bands, so no split-off energy is given."]}, "run_times": {"this_property": ["r²SCAN+SOC single point with band energies (12 atoms, 48 k-points, with a search for the band edges over many further k-points): 12 s on 16 vCPUs (Intel Xeon)."]}}